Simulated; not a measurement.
{"formula": "Ba2Pd4CuSb3", "space_group": "P-4m2", "property": "optical response and colour of a metal", "method": {"name": "r²SCAN", "program": "dft", "known_error": "In our tests on 21 metals, its reflectance near 633 nm missed the measured one by 4 percentage points in the median, but by 19 to 28 in copper, TiN and AuAl₂, and in an earlier test by 38 in VN."}, "notes": ["The spectrum is that of independent particles, without local fields or spin–orbit coupling. The free electrons' damping isn't calculated, but taken as 0.1 eV. The transitions between bands are smeared by 0.1 eV, and their lifetimes, which would smooth peaks and dips, are left out.", "A reflectance is a flat surface's at normal incidence, and the colour is that of its mirror reflection in daylight. They and ε are means over polarisations. The film is free-standing and has that mean ε, and the sunlight is AM1.5G. The sphere is far smaller than the wavelength, and a value for a range is a mean over photon energy. The dip is the lowest clear local minimum from 390 to 750 nm, and its place is only rough.", "The lowest plasmon is taken as the first energy at which ε₁ rises through zero with an ε₂ under 2, or under 5 if that zero is sharp. The strongest peak of energy loss can lie far higher. Over 8 eV ε₁ often grazes zero, so the plasmon can be many eV wide, and another zero could have counted. Its energy hasn't been tested against measurement."], "structure": {"cell": {"a": 4.69, "c": 10.613}, "sites": [["Ba", "2g", 0, 0.5, 0.255], ["Pd", "1a", 0, 0, 0], ["Pd", "1b", 0.5, 0.5, 0], ["Pd", "2g", 0, 0.5, 0.6157], ["Cu", "1c", 0.5, 0.5, 0.5], ["Sb", "1d", 0, 0, 0.5], ["Sb", "2g", 0, 0.5, 0.8724]], "relaxed_in": "r²SCAN", "starting_structure": "a calculated one from the Alexandria database"}, "values": {"unscreened_plasma_energy_of_free_electrons_eV": 3.89, "least_unscreened_plasma_energy_over_polarisations_eV": 2.95, "polarisation_of_plasmon_and_onset": "across c", "lowest_plasmon_eV": 11.85, "interband_onset_eV": null, "reflectance_percent": {"450 nm": 32, "550 nm": 44, "633 nm": 47, "650 nm": 47}, "permittivity_at_633_nm": {"ε1": -1.1, "ε2": 11}, "dip_in_reflectance": {"wavelength_nm": 450, "reflectance_percent": 32}, "interband_ε2": {"0.5 eV": 48, "0.75 eV": 28, "1 eV": 17, "1.25 eV": 14, "1.5 eV": 14, "2 eV": 11, "3 eV": 8.0, "5 eV": 6.3}, "plasmonic_quality_−ε1/ε2_at_633_nm": 0.1, "colour_CIELAB": {"L*": 73, "a*": -2, "b*": 12, "C*": 12}, "sunlight_absorbed_by_an_opaque_piece_percent": 48, "daylight_through_a_10_nm_film_percent": 43, "width_of_hyperbolic_range_eV": 0.0, "absorption_of_a_small_sphere_in_water_um2_per_um3": {"400 to 700 nm": 25, "700 to 1350 nm": 9.6}, "mean_interband_ε2_from_800_to_2500_nm": 22}, "ground_state": {"method": "r²SCAN", "program": "dft", "energy_above_hull_meV_per_atom": 26, "magnetic_order": "none"}, "notes_on_the_results": {"notes": ["The free electrons' plasma energy is 3.89 eV (4.3 across c and 3.0 along c). The plasmon is given for light polarised across c, where the crystal conducts best. That polarisation's ε₁ first rises through zero at 1.72 eV, but with an ε₂ of 11 that is too damped to count as a plasmon. The lowest zero that is sharp, or has little loss, is the plasmon at 11.85 eV. By axis, the lowest plasmons are: none under 8 eV (a zero at 1.72 eV is too damped) across c and 2.69 eV along c.", "For light polarised across c, the ε₂ of the transitions between bands is already over 1 at 0.3 eV, the lowest energy that is looked at, so no onset is given. A clear window, in which it stays under 1 just above the plasmon, is looked for only where the plasmon lies under 5 eV.", "At 633 nm, by axis, ε is 0.99 + 11i across c and −5.2 + 12i along c. Depending on the polarisation, it reflects 42% across c and 56% along c, a contrast of 14 points.", "Between 0.5 and 5 eV, a small sphere of it in water absorbs with its most prominent peak at 2.55 eV, where its cross-section for each volume is 37 μm² per μm³ and ε is −2.2 + 3.6i for the polarisation that absorbs most. By 5 eV that cross-section has risen further, to 57. The sphere's plasmon needs ε₁ near −3.5 and a small ε₂.", "From 1.73 eV to 2.68 eV, ε₁ is negative for one polarisation and positive for another, and that is the widest of several such stretches. But to count as hyperbolic it has to be larger in size than ε₂ in both, and no such range is 0.05 eV wide. Within that stretch it comes nearest at 2.32 eV, where ε is 2.9 + 9.8i across c and −4.8 + 5.7i along c."]}, "run_times": {"this_property": ["r²SCAN single point with independent-particle optics (10 atoms, 256 k-points, 128-point k-mesh for the optics, 177 bands, k·p interpolation between the k-points): 2.4 min on 4 vCPUs (AMD EPYC)."]}}